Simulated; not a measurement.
{"formula": "MgHg4S5", "space_group": "I-4m2", "property": "Bader charges", "method": {"name": "r²SCAN+rVV10, with Bader's analysis of the density", "program": "our DFT code", "known_error": "In our tests on over 100 crystals, our DFT code's and VASP's mean charges of an element differed by 0.01 e in the median, and by about 0.3 e at most, in perchlorates, where our DFT code's match a calculation with all the electrons."}, "notes": ["Sites are numbered by element in the order of the structure's list, and are given only where an element's atoms differ by 0.05 e or more.", "A Bader charge is not an oxidation state: in a salt it's usually smaller, and in an alloy it also counts how the atoms share the space.", "Our own script averages the atoms' charges, and gives any maximum of the density on a bond between two like atoms of a non-metal or metalloid to those atoms.", "The values leave out spin–orbit coupling.", "The remaining notes are on the crystal's structure and ground state.", "The ground state's two gaps alone don't show whether spin–orbit coupling has inverted the bands."], "caution": "The crystal's structure or ground state is in some doubt; see the notes after the results.", "structure": {"cell": {"a": 4.144, "c": 29.047}, "sites": [["Mg", "2a", 0, 0, 0], ["Hg", "4e", 0, 0, 0.1988], ["Hg", "4e", 0, 0, 0.4037], ["S", "2c", 0, 0.5, 0.25], ["S", "4f", 0, 0.5, 0.0448], ["S", "4f", 0, 0.5, 0.6476]], "relaxed_in": "r²SCAN+rVV10", "starting_structure": "a calculated one, made by putting other elements into a structure from the Materials Project or the Crystallography Open Database and relaxing it with the learned potential PET-OMat"}, "values": {"mean_charges_e": {"Mg": 1.68, "Hg": 0.59, "S": -0.81}, "charges_of_unlike_sites_e": {"S1": -0.59, "S2": -1.12, "S3": -0.6}, "mean_basin_volumes_Å3": {"Mg": 6.4, "Hg": 25.1, "S": 28.5}}, "ground_state": {"method": "r²SCAN+rVV10", "program": "our DFT code", "energy_above_hull_meV_per_atom": 50, "magnetic_order": "none"}, "notes_on_the_results": {"notes": ["The remaining notes are on the crystal's structure and ground state.", "In r²SCAN+rVV10, a gap as narrow as this crystal's is often half the real one, or less."]}, "run_times": {"this_property": ["Our DFT code, r²SCAN+rVV10 single point with Bader charges (10 atoms, 243 k-points): 25 s on 4 vCPUs (AMD EPYC)."]}}